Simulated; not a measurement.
{"formula": "Mn3NiAl4", "space_group": "Pmmm", "property": "orbital make-up of the electronic states", "method": {"name": "r²SCAN, with Löwdin's projections of the states", "program": "our DFT code", "known_error": "In our tests on 61 crystals, our DFT code and VASP agreed within 0.05 eV on a centre and 1 point on a share nine times in ten, but another choice of orbitals often changes a share by 10 to 60% of itself, and typically moves a centre by 0.1 eV, or by 0.3 for an early metal's d and 0.7 for a metal's p."}, "notes": ["Our DFT code projects the states on free atoms' orbitals, made orthogonal by Löwdin's method, and our own script averages over energy, so counts and shares are approximate.", "A shell's centre is the mean energy of the middle 80% of its filled states, over all its element's atoms, and its marks are the means around their 10% and 90% points. Its count includes its share of the bonds, so a formally empty shell has one too.", "Energies are from the Fermi level, and states are counted down to −12 eV, or −17 for Al 3p. A shell may have gaps between its marks, so its centre is a mean and needn't be a level. Weight in a distant band can pull a mark far out, and the centre too.", "Densities of states are of both spins, and are converged to about 5%, except beside narrow peaks and in dips. Those at the Fermi level are averaged over about 0.1 eV, so beside a steep edge they take in its tail.", "The rest of the states lies in shells that aren't named, such as most elements' outer s, or in no orbital, as between the atoms. Most metals' empty p shells aren't projected on, so their neighbours' counts and shares take in part of that weight.", "The remaining notes are on the crystal's structure and ground state.", "r²SCAN can give a metal moments that are too large, or that the real one lacks, and can choose the wrong order.", "r²SCAN's large moments on Mn made several metals' volumes over 5% too large in our tests."], "values": {"filled_shells": {"Mn 3d": {"electrons_per_atom": 5.9, "centre_eV": -2.43, "lower_mark_eV": -4.4, "upper_mark_eV": -0.7}, "Ni 3d": {"electrons_per_atom": 8.9, "centre_eV": -2.21, "lower_mark_eV": -3.7, "upper_mark_eV": -1.0}, "Al 3p": {"electrons_per_atom": 2.4, "centre_eV": -3.95, "lower_mark_eV": -7.8, "upper_mark_eV": -1.0}}, "states_at_the_fermi_level_per_eV_per_atom": 0.45, "mean_states_per_eV_per_atom_in_ranges_from_the_fermi_level": {"−1.5 to 0 eV": 0.67, "−0.3 to 0 eV": 0.54, "0 to 0.3 eV": 0.36, "0 to 1.5 eV": 0.5}, "shares_at_the_fermi_level_percent": {"Mn 3d": 59, "Al 3p": 20, "Ni 3d": 13, "the rest": 9}, "states_at_the_fermi_level_per_eV_per_atom_of_its_element": {"Mn 3d": 0.71, "Ni 3d": 0.48, "Al 3p": 0.18}}, "structure": {"cell": {"a": 3.333, "b": 3.968, "c": 7.968}, "sites": [["Mn", "1a", 0, 0, 0], ["Mn", "2r", 0, 0.5, 0.2504], ["Ni", "1c", 0, 0, 0.5], ["Al", "1f", 0.5, 0.5, 0], ["Al", "1h", 0.5, 0.5, 0.5], ["Al", "2s", 0.5, 0, 0.2572]], "relaxed_in": "r²SCAN", "starting_structure": "a calculated one from the Alexandria database"}, "ground_state": {"method": "r²SCAN", "program": "our DFT code", "energy_above_hull_meV_per_atom": 43, "magnetic_order": "antiferromagnetic"}, "notes_on_the_results": {"notes": ["Within 1.5 eV of the Fermi level the density of states, per eV and atom and averaged over about 0.1 eV, is highest (1.00) at −1.00 eV. Within 1.5 eV of the Fermi level it is lowest (0.34) at +0.45 eV.", "The remaining notes are on the crystal's structure and ground state.", "Another structure of this formula, one built by analogy with a form of Fe₃NiAl₄, in space group P4/mmm, lies 38 meV per atom below the crystal."]}, "run_times": {"this_property": ["Our DFT code, r²SCAN single point with density of states (16 atoms, 270 k-points, 1,530-point k-mesh for the density of states, spin-polarised): 1.7 min on 16 vCPUs (Intel Xeon)."]}}